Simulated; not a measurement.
{"film": "amorphous In–Ga–Zn oxide (In:Ga:Zn = 3:1:1)", "defect": "one added H", "method": "Plane-wave PAW DFT in VASP 6.6.1, with the potentials In_d, Ga_d_GW, Zn, O and H, at 450 eV, in a periodic amorphous cell of about 72 metal atoms, made self-consistent at the one k-point (¼, ¼, ¼). Each run begins with a rough one in PBEsol, which in a charged cell gives a BRMIX warning, as it starts from neutral atoms. Every run is a single point at a structure that r²SCAN relaxed in our DFT code, in a cell that a learned potential had quenched. A defect's structure is a minimum from a search about one site. It needn't be the lowest there, nor its charge the stable one. The cell has one defect for about 100 O, and a uniform background cancels any charge. Its O are matched to the perfect film's by the least movement, which also names any vacant site, and a distance from the defect is from the nearest of that site and its H. The O K edge is the absorption of X-rays by one O's 1s electron, in the dipole approximation, as the mean of three polarisations. The cell is made self-consistent, without spin, with a whole 1s electron or half of one taken from that O and from the cell, in the meta-GGA r²SCAN or LAK. With that density held, the empty levels are found at four special k-points. A line's energy is its level, plus the cost in total energy of the whole hole in the same functional, plus one constant for each method, which puts crystalline ZnO's highest peak at 537.6 eV, the median of seven published spectra, which span 1.1 eV. Lines are Gaussians, 1 eV wide at half height, and there are no vibrations or excitations of a second electron. Everything is for 528 to 548 eV. The edge is where the cross-section first reaches 0.25 Mb, the mean energy is weighted by it, and a peak is a maximum that stands out by 3% of the highest. An initial-state shift is the depth of r²SCAN's 1s level with no hole, less the mean in the perfect cell. For that, the levels of the half of the atoms that lie furthest from the defect are aligned with the perfect cell's. The O is the hydroxyl's, or at a vacancy the one within 4 Å whose level the vacancy changes most, up or down. It's compared with the O at the same site of the perfect film. A film's spectrum would be the mean over all its O. The initial-state shifts aren't corrected for the charged defect's periodic images or background. In, Ga and Zn count as bonded to O within 2.65, 2.35 and 2.5 Å, and to H within 2.45, 2.2 and 2.25, and H to O within 1.3.", "film's_making": "The film is modelled by 8 cubic, periodic and stoichiometric cells of 168 atoms, with no surface and no hydrogen of their own. A learned potential cooled each from a melt, at 10 K/ps from 1,900 to 700 K, at no pressure. r²SCAN relaxed the cells to zero pressure, though a cube keeps a shear stress of about 1 GPa, and aged them: it put a vacancy (neutral, and +2) or a proton at each O, or a hydride beside each metal atom, relaxed, undid that and relaxed again, and kept any form that was over 0.04 eV lower with no O–O or metal–metal bond. A wider search can still find lower ones. A sputtered or ALD film isn't made so, and its structure may differ.", "known_errors": "At three sites in r²SCAN with a whole hole, a 3×3×3 mesh in place of the four k-points changed the cross-section by 1% on average, and moved the edge and peaks by at most 0.1 eV, though a faint peak can come or go. No larger cell was tried, and no second code has repeated a spectrum.", "lab_check": "Six measured peaks of crystalline β-Ga₂O₃, In₂O₃ and Mg(OH)₂ were compared with our nearest ones. On the scale that we had fixed beforehand, from the highest peaks of ZnO and MgO, r²SCAN's with a whole hole were 1.0 eV off on average, or 30% of the peaks' spacing, which misses our bar of 15%. That matched different peaks of MgO, so after seeing the spectra we set the scale here on ZnO alone. On it the miss is 0.5 eV (15%) with a whole hole in either functional, which is no fresh test. Half a hole does as well on the oxides, but gives no separate first peak in the hydroxide. The heights weren't checked, and we found no measured spectrum of a film like these or of a defect.", "series": "O K edges: added H atoms in amorphous In–Ga–Zn oxide (In:Ga:Zn = 3:1:1)", "cell": {"name": "cell 7, site 115", "atoms_with_no_defect": "In42 Ga14 Zn14 O98", "side_Å": 12.91, "film's_density_g/cm³": 6.27}, "charge": "+1", "hydrogen_is": "a hydroxyl", "atoms_within_4_Å_of_the_defect_or_described_below,_by_their_numbers_in_this_cell,_xyz_in_Å": "H 168: 0.00 0.00 0.00; O 95: 0.58 0.50 0.59; O 115: -1.27 1.36 -1.39; O 91: -1.59 -1.61 -0.68; O 155: 1.20 -0.96 -1.91; In 1: 2.40 0.59 -0.70; In 15: -0.58 0.44 2.48; In 8: -0.21 2.58 0.03; Ga 47: -2.10 -0.22 -1.73; O 117: -1.66 1.86 1.35; In 14: 0.35 -2.62 -1.01; O 101: 0.42 -2.85 0.98; O 140: 1.31 2.30 -1.52; O 109: 2.98 -0.95 0.56; Zn 62: 1.86 -1.90 1.84; In 39: 0.05 1.30 -3.07; O 71: 0.86 -0.93 3.23; O 74: -1.89 -1.30 2.64; O 153: -1.23 -0.35 -3.42; In 0: -2.96 -1.99 0.85; O 143: 1.00 1.91 3.21; Ga 50: -3.41 1.78 0.83", "about_this_form": ["The film doesn't go back once this defect is undone, so its changes include a lasting rearrangement."], "O": "atom 95", "is": "a hydroxyl's O", "neighbours_(and_how_many_O_each_metal_has)": "In at 2.21 Å (6 O), In at 2.23 Å (6 O), In at 2.29 Å (6 O); H at 0.972 Å", "from_the_defect_Å": 0.97, "in_the_perfect_film": "In at 2.05 Å (6 O), In at 2.12 Å (6 O), In at 2.15 Å (6 O), In at 2.53 Å (6 O)", "moved_from_there_Å": 0.85, "initial-state_shift_in_r²SCAN_eV": 0.98, "of_which_the_change_from_the_perfect_film_eV": 1.32, "absorption_in_the_perfect_film": {"cross-section_in_Mb_at_every_0.5_eV_from_528_eV": {"r²SCAN, whole hole": "0.00 0.00 0.00 0.00 0.01 0.04 0.09 0.17 0.33 0.64 1.01 1.15 1.01 0.74 0.53 0.49 0.51 0.47 0.45 0.54 0.71 0.84 0.85 0.83 0.81 0.73 0.58 0.42 0.37 0.38 0.36 0.34 0.32 0.31 0.32 0.34 0.33 0.30 0.31 0.34 0.34", "r²SCAN, half a hole": "0.00 0.00 0.00 0.01 0.04 0.08 0.13 0.20 0.36 0.65 0.97 1.17 1.13 0.85 0.64 0.61 0.57 0.50 0.50 0.65 0.84 0.93 0.91 0.94 1.02 0.97 0.76 0.60 0.57 0.52 0.47 0.43 0.40 0.37 0.38 0.37 0.34 0.34 0.36 0.37 0.36", "LAK, whole hole": "0.00 0.00 0.00 0.00 0.01 0.04 0.09 0.19 0.34 0.66 1.00 1.09 0.95 0.73 0.53 0.48 0.48 0.44 0.43 0.52 0.68 0.78 0.79 0.79 0.77 0.70 0.58 0.42 0.37 0.39 0.38 0.36 0.33 0.31 0.32 0.33 0.32 0.30 0.31 0.33 0.34"}, "peaks_in_eV_(and_Mb)": {"r²SCAN, whole hole": "533.4 (1.15), 538.7 (0.85)", "r²SCAN, half a hole": "533.7 (1.19), 540.1 (1.02)", "LAK, whole hole": "533.4 (1.10), 539.4 (0.79)"}, "edge_eV": {"r²SCAN, whole hole": 531.8, "r²SCAN, half a hole": 531.7, "LAK, whole hole": 531.75}, "mean_energy_eV": {"r²SCAN, whole hole": 538.45, "r²SCAN, half a hole": 538.61, "LAK, whole hole": 538.47}}, "absorption_with_the_defect": {"cross-section_in_Mb_at_every_0.5_eV_from_528_eV": {"r²SCAN, whole hole": "0.00 0.00 0.00 0.00 0.00 0.00 0.00 0.00 0.01 0.03 0.08 0.20 0.41 0.71 1.08 1.47 1.62 1.34 0.96 0.77 0.65 0.63 0.64 0.69 0.80 0.88 0.82 0.68 0.59 0.54 0.47 0.40 0.34 0.29 0.27 0.28 0.29 0.28 0.26 0.25 0.28", "r²SCAN, half a hole": "0.00 0.00 0.00 0.00 0.00 0.00 0.00 0.01 0.02 0.05 0.10 0.18 0.31 0.50 0.67 0.80 0.98 1.13 1.22 1.18 0.99 0.88 0.83 0.87 1.01 1.09 1.03 0.94 0.88 0.78 0.65 0.55 0.45 0.38 0.36 0.36 0.35 0.32 0.28 0.29 0.32", "LAK, whole hole": "0.00 0.00 0.00 0.00 0.00 0.00 0.00 0.00 0.01 0.03 0.08 0.19 0.39 0.68 1.09 1.51 1.64 1.36 0.95 0.75 0.64 0.59 0.60 0.64 0.73 0.82 0.80 0.68 0.57 0.53 0.48 0.42 0.36 0.31 0.27 0.27 0.28 0.28 0.27 0.25 0.27"}, "peaks_in_eV_(and_Mb)": {"r²SCAN, whole hole": "535.9 (1.62), 540.6 (0.88)", "r²SCAN, half a hole": "537.2 (1.24), 540.5 (1.09)", "LAK, whole hole": "535.9 (1.64), 540.7 (0.83)"}, "edge_eV": {"r²SCAN, whole hole": 533.64, "r²SCAN, half a hole": 533.79, "LAK, whole hole": 533.66}, "mean_energy_eV": {"r²SCAN, whole hole": 539.04, "r²SCAN, half a hole": 539.73, "LAK, whole hole": 539.04}}, "change_from_the_perfect_film_eV": {"edge": {"r²SCAN, whole hole": 1.85, "r²SCAN, half a hole": 2.09, "LAK, whole hole": 1.91}, "mean energy": {"r²SCAN, whole hole": 0.59, "r²SCAN, half a hole": 1.12, "LAK, whole hole": 0.58}}, "run_times": ["r²SCAN ground state, with core levels and field gradients, in VASP, 2 runs (168 to 169 atoms): 625 to 752 s each on 16 vCPUs (AMD EPYC, Intel Xeon).", "r²SCAN single point with a core hole, and its absorption at that density, in VASP, 2 runs (168 to 169 atoms): 1,895 to 2,578 s each on 16 vCPUs (Intel Xeon).", "r²SCAN single point with half a core hole, and its absorption at that density, in VASP, 2 runs (168 to 169 atoms): 1,661 to 2,111 s each on 16 vCPUs (Intel Xeon).", "LAK single point with a core hole, and its absorption at that density, in VASP, 2 runs (168 to 169 atoms): 2,542 to 3,658 s each on 16 vCPUs (AMD EPYC).", "LAK ground state, with core levels and field gradients, in VASP, 2 runs (168 to 169 atoms): 557 to 808 s each on 16 vCPUs (AMD EPYC)."]}